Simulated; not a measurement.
{"material": "A free film of polar orthorhombic (Pca2₁) Hf0.5Zr0.5O2 with (001) faces, 6 layers of cations thick, at its crystal's own lattice, with 3 × (H2O taken up) on each face of the cell, with 1 × (H⁺ taken off on the polarisation's positive face and H⁺ added on its negative one) in the cell", "series": ["A free film of polar orthorhombic (Pca2₁) Hf0.5Zr0.5O2 with (001) faces, 6 layers of cations thick, at its crystal's own lattice, with n × (H2O taken up) on each face of the cell, with 1 × (H⁺ taken off on the polarisation's positive face and H⁺ added on its negative one) in the cell. What changes is the number n.", "A free film of polar orthorhombic (Pca2₁) Hf0.5Zr0.5O2 with (001) faces, 6 layers of cations thick, at its crystal's own lattice, with 3 × (H2O taken up) on each face of the cell. What changes is what cancels the polarisation's bound charge.", "A free film of a compound in the phase polar orthorhombic (Pca2₁) with (001) faces, 6 layers of cations thick, at its crystal's own lattice, with 3 × (H2O taken up) on each face of the cell, with 1 × (H⁺ taken off on the polarisation's positive face and H⁺ added on its negative one) in the cell. What changes is the compound."], "method": "Plane-wave PAW DFT in VASP 6.6.1, with static nuclei and a 600 eV cutoff, on a neutral periodic film of Zr6Hf6O30H12 with 14 Å of vacuum and a dipole correction. It was cut from the crystal's r²SCAN+rVV10 structure (indexed on a cell of 5.249, 5.038 and 5.061 Å at 90.0°, 90.0° and 90.0°), with a face of 5.038 × 5.249 Å at 90.0°. Hf and Zr fill alternate planes, which cross the film. Energies are on a 2×2 k-mesh that is shifted off Γ. Levels are on a 2×2 one with Γ, which can miss a band's edge, and so are HSE06's energies, as differences from r²SCAN+rVV10's. One-shot HSE06 is HSE06's energy and levels on r²SCAN+rVV10's orbitals, without self-consistency. There is no vibrational energy, substrate or electrode. The learned potential PET-MAD, with an electrostatic term of ours, relaxed 1266 arrangements of a face on 1 cut of the crystal, with the inside held, and then 48 whole films. It also relaxed 9 starts made from the forms that like films take at another thickness or strain, in a smaller cell or in a like compound, or from its own with Hf and Zr exchanged. With steps from PET-MAD, r²SCAN+rVV10 relaxed 3 structures, and this is the lowest that keeps the phase. The others ended +0.00 and +0.03 eV from it. No larger cell was searched, and no other phase unless this film or a like one fell into it. Every atom was free, with no symmetry. The other functionals' values are single points on that structure and on its crystal's. By our own marks, a film keeps its phase if at most a twentieth of its middle layers' bonds break, as few are new, and as vectors they lie within 0.35 Å of the crystal's on average. A bond that moves by over 1.2 Å counts as broken.", "known_errors": ["We have no measured energy for this sort of ending.", "The crystals' ionisation energies in HSE06, one-shot or self-consistent, against 9 from photoemission on oxides and GaN: 7% off on average (our mark is 10%), and 3 are too large in size; the changes between them are 71% off (mark 50%), and 24 of 27 go the right way. This missed our marks.", "A search with twice the effort, from another seed, found a lower form, by over 0.02 J/m², in 3 of 34 films with an ending or moved ions that keep their phase. The largest gain was 0.09 J/m², or 8% of their mean surface energy.", "The records give the forms so found, but a film with no such start may have missed as much.", "With hydrogen on the faces, the levels depend on which of several nearly tied arrangements is lowest. In 33 of our first 94 watered films with several forms, those within 0.1 eV of each other differed by over 0.5 eV in the vacuum's step, and by up to 1.9 eV, or 30% of an ionisation energy.", "In PBEsol, Quantum ESPRESSO's energies for each area differ from VASP's by 1.1% on average, in 82 of our bare films.", "On average over the 306 of our bare Hf0.5Zr0.5O2 films that had both, one-shot HSE06 differs from self-consistent HSE06 by 0.2% in the energy for each area, +0.05 eV (+0.6%) in the ionisation energy and +0.13 eV (+2.4%) in the gap."], "doubts": ["Some of these results are doubtful; see the notes after them."], "thickness_at_the_crystal's_density_nm": 1.52, "r²SCAN+rVV10_phase": "Of the 42 bonds that its middle has as cut, it has broken 0, and it has made 0 new. As vectors they lie 0.03 Å from the crystal's. The coordination there is 6.8. So it keeps its phase.", "energies": {"about": "The film's energy over that of its crystal and the gases, for the area of its two faces, so it's their mean. The cell takes up 6 H2O, as free molecules at 0 K.", "surface_energy_J_per_m2": {"r²SCAN+rVV10": -0.58, "r²SCAN": -0.562, "PBEsol": -0.655, "LDA": -1.128, "one-shot HSE06": -0.373, "HSE06": -0.381}, "the_compound's_usual_phase": "monoclinic (P2₁/c)", "the_film's_energy_over_that_phase's_crystal_and_the_gases_meV_per_cation": {"r²SCAN+rVV10": -120.1, "r²SCAN": -99.2, "PBEsol": -124.4, "LDA": -266.5, "one-shot HSE06": -35.9, "HSE06": -37.7}, "its_own_crystal's_part_of_that_meV_per_cation": {"r²SCAN+rVV10": 39.3, "r²SCAN": 55.3, "PBEsol": 55.8, "LDA": 43.9, "one-shot HSE06": 66.7, "HSE06": 67.1}, "coverage": "11.34 × (H2O taken up) per nm²", "energy_of_the_change_from_the_bare_film_eV": {"for": "the whole cell", "r²SCAN+rVV10": -7.787, "r²SCAN": -6.718, "PBEsol": -6.833, "LDA": -9.438, "one-shot HSE06": -5.562, "HSE06": -5.579, "methods_agree_on_the_sign": "yes"}}, "r²SCAN+rVV10_stress": {"about": "The film's stress beyond its crystal's, as the mean of its two faces. It's positive where a face would shrink, and x is along the cell's first axis.", "surface_stress_N_per_m": {"xx": 0.0, "yy": -1.54, "xy": 0.45}}, "r²SCAN+rVV10_polarisation": {"the_crystal's_bound_charge_by_formal_charges": "0.91 e on each face of the cell (55 μC/cm²), positive on the bottom", "opposite_charge_of_the_moved_ions_e": 1, "cations'_mean_shift_against_the_anions_along_x_y_and_the_normal_A": {"in_the_crystal": [0.0, 0.0, -0.289], "in_the_film's_middle": [0.002, -0.001, -0.315]}, "about_that_shift": "The film's is the crystal's, plus the mean change in each middle cation's offset from the centre of the 8 anions that are its nearest in the unstrained crystal.", "that_shift_in_the_middle_along_the_crystal's_as_percent_of_it": 109}, "levels_eV": {"the_top's_vacuum_over_the_bottom's": {"r²SCAN+rVV10": -0.93, "r²SCAN": -0.93, "PBEsol": -0.9, "LDA": -0.92, "HSE06": -1.06}, "about_the_edges": "Against the vacuum beside each face. The film's own edges are its last filled and first empty levels, wherever in the film they lie. The crystal's edges are those of the bulk, placed by the mean potential at the middle layers' cations, so they leave out surface states and confinement.", "the_film's_own_edges": {"r²SCAN+rVV10": {"top": {"ionisation_energy": 5.42, "electron_affinity": 0.82}, "bottom": {"ionisation_energy": 6.36, "electron_affinity": 1.77}, "gap": 4.6}, "one-shot HSE06": {"top": {"ionisation_energy": 6.18, "electron_affinity": 0.48}, "bottom": {"ionisation_energy": 7.12, "electron_affinity": 1.42}, "gap": 5.7}, "HSE06": {"top": {"ionisation_energy": 6.07, "electron_affinity": 0.65}, "bottom": {"ionisation_energy": 7.13, "electron_affinity": 1.71}, "gap": 5.42}}, "the_crystal's_edges": {"r²SCAN+rVV10": {"top": {"ionisation_energy": 5.4, "electron_affinity": 0.82}, "bottom": {"ionisation_energy": 6.35, "electron_affinity": 1.76}, "gap": 4.58}, "one-shot HSE06": {"top": {"ionisation_energy": 6.16, "electron_affinity": 0.33}, "bottom": {"ionisation_energy": 7.1, "electron_affinity": 1.27}, "gap": 5.83}, "HSE06": {"top": {"ionisation_energy": 6.09, "electron_affinity": 0.36}, "bottom": {"ionisation_energy": 7.15, "electron_affinity": 1.42}, "gap": 5.73}}}, "r²SCAN+rVV10_structure": {"about": "Coordinations are Hoppe's effective ones, with their weighted bond lengths. An anion's charge is Bader's, with its hydrogens'. A face's anions are those down to 1.2 Å under its outer layer of cations.", "space_group_within_0.05_A": "P1", "its_cut_leaves_two_like_faces": false, "the_crystal": {"coordination": 6.8, "bond_A": 2.139, "bader_charge_e": 2.67, "anions": ["4 O on 3 cations at 2.11 Å, -1.33 e", "4 O on 4 cations at 2.18 Å, -1.34 e"]}, "layers_of_cations_from_the_top": {"coordination": [6.9, 6.8, 6.8, 6.8, 6.8, 6.7], "bond_A": [2.136, 2.141, 2.14, 2.14, 2.141, 2.136], "bader_charge_e": [2.69, 2.67, 2.67, 2.67, 2.67, 2.68]}, "spacings_between_them_A": [2.51, 2.532, 2.525, 2.517, 2.523], "their_changes_from_the_crystal's_percent": [-0.8, 0.1, -0.2, -0.5, -0.3], "each_face's_anions_and_any_foreign_ones_inside": {"top": ["2 O on 3 cations at 2.11 Å, -1.33 e", "1 OH on 1 cation at 2.17 Å, -0.68 e", "2 OH on 2 cations at 2.17 Å, -0.68 e", "1 OH2 on 0 cations, -0.02 e", "1 OH2 on 1 cation at 2.24 Å, -0.02 e"], "bottom": ["1 O on 2 cations at 2.02 Å, -1.29 e", "3 OH on 2 cations at 2.18 Å, -0.69 e", "1 OH2 on 0 cations, -0.00 e"]}, "cell_A": [[5.038, 0.0, 0.0], [-0.002, 5.249, 0.0], [0.0, 0.0, 35.3]], "fractional_positions": {"H": "0.3734 0.4361 0.8017; 0.2520 0.5249 0.7629; 0.5185 0.7814 0.7345; 0.5035 0.3033 0.7344; 0.0052 0.8628 0.7287; 0.8837 0.5168 0.7255; 0.1405 0.1295 0.7210; 0.7977 0.9884 0.2877; 0.2881 0.3979 0.2794; 0.5437 0.7952 0.2524; 0.4555 0.1330 0.2323; 0.3253 0.9937 0.1983", "O": "0.4207 0.5023 0.7773; 0.0610 0.5862 0.7258; 0.9639 0.0542 0.7250; 0.4643 0.2553 0.7083; 0.5409 0.7601 0.7076; 0.9257 0.3586 0.6544; 0.0628 0.8606 0.6523; 0.4524 0.2350 0.6375; 0.5400 0.7402 0.6374; 0.0750 0.6295 0.5823; 0.9267 0.1296 0.5819; 0.4591 0.2629 0.5658; 0.5399 0.7665 0.5657; 0.9206 0.3700 0.5114; 0.0707 0.8705 0.5105; 0.5397 0.7376 0.4940; 0.4566 0.2327 0.4939; 0.0794 0.6265 0.4400; 0.9249 0.1266 0.4399; 0.4579 0.2607 0.4223; 0.5429 0.7640 0.4222; 0.0844 0.8800 0.3700; 0.9180 0.3736 0.3696; 0.4619 0.2329 0.3504; 0.5500 0.7400 0.3502; 0.0851 0.6231 0.3032; 0.9204 0.1194 0.2983; 0.5725 0.7779 0.2798; 0.4284 0.2668 0.2784; 0.4862 0.0018 0.2129", "Zr": "0.2668 0.5339 0.6725; 0.7345 0.4673 0.6011; 0.2658 0.5312 0.5292; 0.7330 0.4676 0.4578; 0.2663 0.5313 0.3859; 0.7344 0.4674 0.3145", "Hf": "0.7227 0.0299 0.6719; 0.2645 0.9665 0.6010; 0.7294 0.0321 0.5295; 0.2688 0.9656 0.4578; 0.7344 0.0336 0.3871; 0.2772 0.9559 0.3156"}}, "notes_on_the_results": {"doubts": ["Some of its molecules are on no cation, and can turn at little cost, so its levels and the vacuum's step are those of just one of many nearly tied arrangements.", "The bare film leaves this phase, so the energy of the change from it includes that, and is only rough. "]}, "run_times": ["a crystal's r²SCAN+rVV10 relaxation in VASP, with steps from PET-MAD, 2 runs (12 atoms): 219 to 255 s each on 16 vCPUs (AMD EPYC).", "a search of the faces with the learned potential PET-MAD, 5 runs (36 to 54 atoms): 232 to 1,047 s each on 16 vCPUs (AMD EPYC, Intel Xeon).", "a film's r²SCAN+rVV10 relaxation in VASP, with steps from PET-MAD, 13 runs (36 to 54 atoms): 726 to 4,136 s each on 16 vCPUs (AMD EPYC, Intel Xeon).", "relaxations with the learned potential PET-MAD, 4 runs (36 to 54 atoms): 33 to 91 s each on 8 vCPUs (AMD EPYC, Intel Xeon).", "a film's single points in VASP, in r²SCAN+rVV10, r²SCAN, PBEsol and the LDA, with Bader's charges by critic2, 2 runs (36 to 54 atoms): 469 to 842 s each on 16 vCPUs (AMD EPYC, Intel Xeon).", "a film's one-shot HSE06 single point in VASP, after one in r²SCAN+rVV10, 2 runs (36 to 54 atoms): 390 to 694 s each on 16 vCPUs (AMD EPYC, Intel Xeon).", "a film's HSE06 single point in VASP, after one in r²SCAN+rVV10, 2 runs (36 to 54 atoms): 2,094 to 3,968 s each on 32 vCPUs (AMD EPYC).", "a crystal's single points in VASP, in r²SCAN+rVV10, r²SCAN, PBEsol and the LDA, with Bader's charges by critic2 (12 atoms): 192 s on 8 vCPUs (AMD EPYC).", "a crystal's one-shot HSE06 single point in VASP, after one in r²SCAN+rVV10, 3 runs (12 atoms): 125 to 210 s each on 8 vCPUs (AMD EPYC).", "a crystal's HSE06 single point in VASP, after one in r²SCAN+rVV10 (12 atoms): 576 s on 16 vCPUs (Intel Xeon).", "a crystal's single points in VASP, in r²SCAN+rVV10, r²SCAN, PBEsol and the LDA, with Bader's charges by critic2, 2 runs (12 atoms): 215 to 322 s each on 16 vCPUs (AMD EPYC).", "a crystal's HSE06 single point in VASP, after one in r²SCAN+rVV10, 2 runs (12 atoms): 929 to 1,308 s each on 32 vCPUs (AMD EPYC).", "a molecule's r²SCAN+rVV10 relaxation in VASP, and its single points in the other functionals (3 atoms): 457 s on 16 vCPUs (AMD EPYC)."]}